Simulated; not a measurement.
{"formula": "Tl6SCl4", "space_group": "P4/mnc", "property": "band gap", "method": {"name": "HSE06, without phonons or spin–orbit coupling, but for the values that name the coupling", "program": "dft", "known_error": "In our tests on ten halides of Tl or Pb, HSE06 without spin–orbit coupling missed the measured gap by 0.3 eV on average, either way."}, "notes": ["The change that spin–orbit coupling makes to the gap is from HSE06 made self-consistent with it.", "In our tests on five halides of Tl or Pb, HSE06's gap with the coupling was 0.4 to 1.0 eV narrower than the measured one."], "values": {"band_gap_eV": 2.09, "gap_type": "direct", "valence_top_at": "Γ", "conduction_bottom_at": "Γ", "least_direct_gap_eV": 2.09, "band_gap_with_spin_orbit_eV": 1.89, "least_direct_gap_with_spin_orbit_eV": 1.89}, "structure": {"cell": {"a": 8.311, "c": 9.167}, "sites": [["Tl", "4e", 0, 0, 0.3069], ["Tl", "8h", 0.1223, 0.328, 0], ["S", "2a", 0, 0, 0], ["Cl", "8g", 0.1635, 0.6635, 0.25]], "relaxed_in": "r²SCAN+rVV10", "starting_structure": "a calculated one from the Materials Project"}, "ground_state": {"method": "r²SCAN+rVV10", "program": "dft", "energy_above_hull_meV_per_atom": 0, "band_gap_eV": 1.77, "band_gap_with_spin_orbit_eV": 1.56, "magnetic_order": "none"}, "run_times": {"this_property": ["HSE06 single point with band energies (22 atoms, 3×3×3 k-mesh, bands at 2 k-points): 57 s on 16 vCPUs (AMD EPYC).", "HSE06 single point (22 atoms, 8 k-points): 18 s on 16 vCPUs (AMD EPYC).", "HSE06+SOC single point (22 atoms, 8 k-points): 72 s on 32 vCPUs (AMD EPYC).", "Together these used 58 vCPU-minutes."]}}